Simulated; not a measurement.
{"formula": "InSiS3", "space_group": "C2/m", "property": "Bader charges", "method": {"name": "r²SCAN+rVV10, with Bader's analysis of the density", "program": "our DFT code", "known_error": "In our tests on over 100 crystals, our DFT code's and VASP's mean charges of an element differed by 0.01 e in the median, and by about 0.3 e at most, in perchlorates, where our DFT code's match a calculation with all the electrons."}, "notes": ["Sites are numbered by element in the order of the structure's list, and are given only where an element's atoms differ by 0.05 e or more.", "A Bader charge is not an oxidation state: in a salt it's usually smaller, and in an alloy it also counts how the atoms share the space.", "Our own script averages the atoms' charges, and gives any maximum of the density on a bond between two like atoms of a non-metal or metalloid to those atoms.", "The remaining notes are on the crystal's structure and ground state.", "The gap in r²SCAN+rVV10 is typically 20 to 30% too narrow, by our tests."], "values": {"mean_charges_e": {"In": 1.02, "Si": 2.63, "S": -1.22}, "charges_of_unlike_sites_e": {"S1": -1.28, "S2": -1.24, "S3": -1.13}, "mean_basin_volumes_Å3": {"In": 18.3, "Si": 6.2, "S": 28.3}}, "structure": {"cell": {"a": 11.987, "b": 3.532, "c": 10.344, "beta": 91.49}, "sites": [["In", "4i", 0.0937, 0, 0.082], ["Si", "4i", 0.3942, 0, 0.2956], ["S", "4i", 0.1464, 0, 0.5897], ["S", "4i", 0.3091, 0, 0.1141], ["S", "4i", 0.4303, 0, 0.7359]], "relaxed_in": "r²SCAN+rVV10", "starting_structure": "a calculated one from the Alexandria database"}, "ground_state": {"method": "r²SCAN+rVV10", "program": "our DFT code", "energy_above_hull_meV_per_atom": 61, "magnetic_order": "none"}, "repeats": [{"of": "Bader's analysis", "report": ["The program critic2 divided VASP's r²SCAN+rVV10 density of our DFT code's structure among the atoms by Bader's method.", "Bader charges, in e, as each element's mean: In +1.01, Si +2.51 and S −1.17.", "Against calculations with all electrons, VASP's density in such compounds gives a charge that is about 0.1 e too small for Si.", "Where an element's atoms differ, their charges by site are: S1 −1.22, S2 −1.20 and S3 −1.10."]}], "notes_on_the_results": {"notes": ["The remaining notes are on the crystal's structure and ground state.", "The crystal lies 61 meV per atom above another structure of this formula, one built by analogy with a form of InSiTe₃, in space group P-31m."]}, "run_times": {"this_property": ["Our DFT code, r²SCAN+rVV10 single point with Bader charges (10 atoms, 192 k-points): 10 s on 16 vCPUs (AMD EPYC)."]}}